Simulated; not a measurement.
{"formula": "ErMoO4Br", "space_group": "P-1", "property": "electronic permittivity and Born charges", "method": {"name": "HSE06 perturbation theory, with the ions held, on the structure from r²SCAN", "program": "our DFT code", "known_error": "In our tests of HSE06 on 19 crystals without moments, the electronic permittivity was typically 2% from the measured one, and at worst 35% too low, but no tested crystal had 4f in the core."}, "notes": ["The indices and the reflectance, at normal incidence, hold well below the gap and above the vibrations, and the polarisability is by Clausius and Mossotti's relation. A single permittivity is a mean over directions, and the single index and the reflectance follow from the mean electronic permittivity. The principal indices are listed lowest first, and the birefringence is their spread.", "Tensors have x along a and y in the plane of a and b, and a Born tensor is that of the atom at its site's listed position, with a row for each direction of the field. An element's sites are numbered in the structure's order.", "The structure's stability wasn't tested in HSE06.", "The remaining notes are on the crystal's structure and ground state.", "Er is calculated as trivalent, with its 4f electrons held in the core, so their moment and levels are left out. Its PAW file is pslibrary's, regenerated with an added f projector that was set by agreement with VASP.", "The gap in r²SCAN is usually too narrow, but the 4f levels that are left out, above all Pr's and Tb's, can really lie inside a wide gap, and make the real one narrower still."], "caution": "The crystal's structure or ground state is in some doubt; see the notes after the results.", "values": {"electronic_permittivity": 3.62, "refractive_index": 1.9, "principal_refractive_indices": [1.856, 1.908, 1.941], "birefringence": 0.085, "reflectance_below_the_gap": 0.097, "electronic_polarisability_Å3_per_formula_unit": 13.5, "electronic_permittivity_tensor": [[3.65, 0.02, 0.03], [0.02, 3.45, 0.04], [0.03, 0.04, 3.75]], "born_charges_e": [{"site": "Er1", "mean": 4.83, "tensor": [[4.51, 0.06, -0.06], [0.13, 4.62, 0.18], [0.01, 0.03, 5.38]]}, {"site": "Er2", "mean": 4.39, "tensor": [[4.58, 0.04, 0.02], [0.24, 4.25, 0.19], [0.15, 0.05, 4.34]]}, {"site": "Mo1", "mean": 4.67, "tensor": [[4.91, 0.07, 0.51], [-0.03, 4.44, 0], [0.05, 0.22, 4.65]]}, {"site": "Mo2", "mean": 4.79, "tensor": [[4.77, 0.04, 0.1], [0, 4.82, -0.06], [0.66, 0.07, 4.78]]}, {"site": "O1", "mean": -2.28, "tensor": [[-2.46, 0.72, 0.66], [0.93, -2.92, -0.57], [0.68, -0.46, -1.47]]}, {"site": "O2", "mean": -1.95, "tensor": [[-1.13, -0.46, 0.32], [-0.64, -3.53, 0.81], [0.31, 0.66, -1.21]]}, {"site": "O3", "mean": -2.37, "tensor": [[-2.54, 0.84, 0.8], [1.08, -3.04, -0.71], [0.8, -0.63, -1.53]]}, {"site": "O4", "mean": -1.88, "tensor": [[-1.04, -0.02, -0.52], [-0.01, -0.81, -0.13], [-0.42, -0.11, -3.77]]}, {"site": "O5", "mean": -1.99, "tensor": [[-1.11, 0.02, 0.08], [-0.07, -0.87, -0.27], [-0.12, -0.44, -3.99]]}, {"site": "O6", "mean": -1.95, "tensor": [[-0.93, -0.56, 0.18], [-0.75, -3.74, 1.01], [0.16, 0.93, -1.18]]}, {"site": "O7", "mean": -1.9, "tensor": [[-3.6, -0.39, -1.0], [-0.53, -0.84, -0.12], [-1.19, -0.12, -1.27]]}, {"site": "O8", "mean": -2.03, "tensor": [[-3.92, -0.36, -1.24], [-0.37, -0.83, -0.21], [-1.29, -0.19, -1.34]]}, {"site": "Br1", "mean": -1.16, "tensor": [[-1.09, -0.01, -0.08], [0.03, -0.81, -0.03], [-0.01, 0.07, -1.59]]}, {"site": "Br2", "mean": -1.16, "tensor": [[-0.97, -0.01, 0.23], [-0.02, -0.74, -0.08], [0.2, -0.07, -1.78]]}]}, "structure": {"cell": {"a": 6.906, "b": 7.174, "c": 10.743, "alpha": 102.63, "beta": 107.96, "gamma": 95.22}, "sites": [["Er", "2i", 0.1217, 0.3353, 0.2341], ["Er", "2i", 0.1668, 0.0998, 0.7314], ["Mo", "2i", 0.2251, 0.817, 0.1335], ["Mo", "2i", 0.2713, 0.5849, 0.6264], ["O", "2i", 0.0898, 0.0095, 0.1841], ["O", "2i", 0.1483, 0.6289, 0.1988], ["O", "2i", 0.1562, 0.7781, 0.703], ["O", "2i", 0.1544, 0.7364, 0.9576], ["O", "2i", 0.1668, 0.5033, 0.4483], ["O", "2i", 0.2288, 0.393, 0.697], ["O", "2i", 0.463, 0.3458, 0.3318], ["O", "2i", 0.5071, 0.1088, 0.796], ["Br", "2i", 0.2363, -0.0072, 0.478], ["Br", "2i", 0.314, 0.2801, 0.0169]], "relaxed_in": "r²SCAN", "starting_structure": "a calculated one from the Materials Project"}, "ground_state": {"method": "r²SCAN", "program": "our DFT code", "energy_above_hull_meV_per_atom": 0, "magnetic_order_without_4f_moments": "none"}, "notes_on_the_results": {"notes": ["The remaining notes are on the crystal's structure and ground state.", "Learned potentials relaxed some other structures of this formula and put them higher, and DFT didn't calculate them, so one may still be lower."]}, "run_times": {"this_property": ["Our DFT code, HSE06 single point (28 atoms, 12 k-points): 5.9 min on 16 vCPUs (Intel Xeon).", "Our DFT code, HSE06 DFPT permittivity and Born charges with their ground state (28 atoms, 12 k-points): 12 min on 32 vCPUs (Intel Xeon).", "Together these used 8.0 vCPU-hours."]}}